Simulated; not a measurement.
{"formula": "WRu5Si4", "space_group": "P4/mmm", "property": "plasma frequency and Fermi velocity", "method": {"name": "r²SCAN", "program": "The DFT code and BoltzTraP2 26.3.1", "known_error": "In our tests on 28 metals, its plasma frequencies missed the measured ones by 13% in the median and were mostly too high, most of all in the magnets Fe and FeSn, at 1.7 and 2.6 times the measured."}, "notes": ["BoltzTraP2 interpolated the bands from 14112 irreducible k-points. The sums over the Fermi surface are at 300 K, without spin–orbit coupling. The plasma frequency is Drude's, unscreened. All electrons are taken to have one mean free path λ, which isn't calculated. Correlations that make electrons heavier are left out."], "values": {"plasma_frequency_eV": 5.31, "rms_fermi_velocity_1e5_m_per_s": 7.3, "resistivity_times_mean_free_path_1e-16_ohm_m2": 13.6, "lowest_plasma_frequency_eV": 3.51, "highest_plasma_frequency_eV": 6.01, "resistivity_times_mean_free_path_along_best_axis_1e-16_ohm_m2": 10.6, "resistivity_times_mean_free_path_along_worst_axis_1e-16_ohm_m2": 31.5}, "structure": {"cell": {"a": 2.882, "c": 15.391}, "sites": [["W", "1a", 0, 0, 0], ["Ru", "1d", 0.5, 0.5, 0.5], ["Ru", "2h", 0.5, 0.5, 0.1224], ["Ru", "2h", 0.5, 0.5, 0.3111], ["Si", "2g", 0, 0, 0.2109], ["Si", "2g", 0, 0, 0.4041]], "relaxed_in": "r²SCAN", "starting_structure": "a calculated one from the Alexandria database"}, "ground_state": {"method": "r²SCAN", "program": "dft", "energy_above_hull_meV_per_atom": 2, "magnetic_order": "none"}, "notes_on_the_results": {"notes": ["The plasma frequency is 6.01 eV in the ab plane and 3.51 along c, with a root mean square of 5.31. On their own k-mesh, these sums have 0.26 states per eV and atom at the Fermi level.", "The resistivity times λ is 10.6 × 10⁻¹⁶ Ω m² in the ab plane and 31.5 along c, with a harmonic mean of 13.6."]}, "run_times": {"this_property": ["r²SCAN single point with band energies (10 atoms, 392 k-points, bands at 77 k-points): 17 s on 4 vCPUs (AMD EPYC).", "r²SCAN single point with band energies, 26 runs (10 atoms, 392 k-points): from 7 s (bands at 162 k-points) to 29 s (bands at 1,412 k-points) on 16 vCPUs (AMD EPYC), summing to 9.0 min.", "BoltzTraP2, band interpolation and Boltzmann transport, 5 runs (10 atoms, 8 bands): from 9 s (77 irreducible k-points) to 71 s (2,604 irreducible k-points) on 4 vCPUs (AMD EPYC), summing to 2.1 min.", "BoltzTraP2, band interpolation and Boltzmann transport, 2 runs (10 atoms, 8 bands): 4.0 min (6,864 irreducible k-points) and 19 min (14,112 irreducible k-points) on 32 vCPUs.", "Together these used 15 vCPU-hours."]}}